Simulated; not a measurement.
{"formula": "Ba2YCu4O8", "space_group": "Cmmm", "property": "relaxed structure and ground state", "method": {"name": "r²SCAN0", "program": "dft", "in_general": "The crystal is relaxed with density functional theory in a plane-wave PAW code, using r²SCAN0, a hybrid of r²SCAN with a quarter of exact exchange, with spin. DFT starts from a learned potential's guess (PET-MAD or PET-OMat) where that lies near the starting structure, and from the starting structure too where the guess goes far. A few collinear magnetic orders are tried wherever a moment survives, and the relaxation keeps the starting symmetry unless such an order lowers it. All this is at 0 K, for perfectly ordered crystals, without zero-point energy, spin–orbit coupling, a Hubbard U or long-range dispersion forces. Here r²SCAN relaxes each crystal first and searches its magnetic orders. r²SCAN0 then relaxes it again on a coarser k-mesh, and its energy is corrected to the usual mesh by the change that r²SCAN shows between the two. In HSE06, where we tested it, that leaves an error of about 2 meV per atom in an insulator, and up to 20 in a metal. Where both functionals give a crystal no moments and a gap of over 0.15 eV, and r²SCAN shows that the coarser mesh displaces its structure, that is corrected in the same way."}, "values": {"volume_Å3_per_atom": 13.43, "density_g_per_cm3": 6.15, "formation_energy_eV_per_atom": -1.936, "band_gap_eV": 2.19, "least_direct_gap_eV": 2.3, "magnetic_order": "ferrimagnetic", "net_spin_moment_μB_per_formula_unit": 1.0, "largest_atomic_spin_moment_μB": 0.74}, "structure": {"cell": {"a": 3.837, "b": 27.291, "c": 3.847}, "sites": [["Ba", "4i", 0, 0.1323, 0], ["Y", "2a", 0, 0, 0], ["Cu", "4j", 0, 0.2868, 0.5], ["Cu", "4j", 0, 0.4405, 0.5], ["O", "4i", 0, 0.4477, 0], ["O", "4j", 0, 0.052, 0.5], ["O", "4j", 0, 0.2191, 0.5], ["O", "4j", 0, 0.3527, 0.5]], "relaxed_in": "r²SCAN0", "starting_structure": "a measured one from the Crystallography Open Database", "before_relaxation": {"space_group": "Cmmm", "cell": {"a": 3.871, "b": 27.231, "c": 3.84}, "sites": [["Ba", "4i", 0, 0.135, 0], ["Y", "2a", 0, 0, 0], ["Cu", "4j", 0, 0.287, 0.5], ["Cu", "4j", 0, 0.4386, 0.5], ["O", "4i", 0, 0.4475, 0], ["O", "4j", 0, 0.0521, 0.5], ["O", "4j", 0, 0.2182, 0.5], ["O", "4j", 0, 0.3544, 0.5]]}}, "measured": ["Measured at 295 K: a = 3.871 Å, b = 27.231 Å and c = 3.840 Å (Lightfoot et al., Acta Crystallographica C, 1991; COD 1000031). The relaxed volume is 0.5% smaller. In the measured cell, the relaxed fractional coordinates put every atom within 0.08 Å of its measured place."], "notes_on_the_results": {"notes": ["Relaxed Ba₂YCu₄O₈: space group Cmmm, 15 atoms in the primitive cell, 13.43 Å³ per atom, 6.15 g/cm³", "Neighbours: Ba has 10 O at 2.75 to 3.05 Å. Y has 8 O at 2.39 Å [YO₈ cube]. Cu1 has 4 O (1 at 1.80, 1 at 1.85 and 2 at 1.93 Å) [CuO₄ square, angles 85 to 95°]. Cu2 has 5 O (4 at 1.93 and 1 at 2.40 Å) [CuO₅ square pyramid]. O1 and O2 have 2 Cu at 1.93 Å (168° apart), 2 Y at 2.39 Å and 2 Ba at 2.91 to 2.92 Å. O3 has 3 Cu (1 at 1.85 and 2 at 1.93 Å) and 2 Ba at 3.05 Å. O4 has 2 Cu at 1.80 and 2.40 Å (180° apart) and 4 Ba at 2.75 Å. The shortest Cu–Cu distance is 2.78 Å, Y–Cu 3.17 Å, Ba–Cu 3.37 Å, Ba–Y 3.61 Å, Ba–Ba 3.84 Å and Y–Y 3.84 Å.", "Formation energy: −1.936 eV per atom, from bcc Ba (space group Im-3m), hcp Y (space group P6_3/mmc, antiferromagnetic in the lowest state that our search found in r²SCAN0, unlike the real metal), fcc Cu (space group Fm-3m) and O₂ molecules.", "Magnetism: ferrimagnetic, with a net moment of 1.00 μB per formula unit (μ₀M = 0.058 T). Spins are parallel out to 3.25 Å, and opposed in all of the Cu2–Cu2 pairs at 3.84 Å and in none of the Cu1–Cu2 pairs at 4.19 Å. That leaves out the Cu atoms with smaller moments. The pairs that O bridges at over 140° are Cu–O–Cu at 3.84 Å (168 to 170°), 2/3 opposed; and Cu–O–Cu at 4.19 Å (180°), half opposed. The moments within atomic spheres, whose radii are about 0.4 of each atom's shortest bond and so grow with it, are Cu1 0.71 and 0.15; Cu2 ±0.74; O3 0.06 and 0.01; O4 ±0.04 μB. r²SCAN searched the magnetic orders from ten collinear starts, and its best with opposed spins was then relaxed in r²SCAN0, as were parallel spins. In r²SCAN0 it lies 84 meV per magnetic atom below them. r²SCAN ranked the orders without a gap, which changes the couplings, so an order that wasn't tried in r²SCAN0 may lie lower. On r²SCAN0's own k-mesh, which can miss the band edges, the parallel state's gap is 1.04 eV, against this one's 2.41. In r²SCAN itself, the best order with opposed spins lies 40 meV per magnetic atom below parallel spins.", "This order shifts atoms by up to 0.09 Å, which is averaged out in the structure above. Before that averaging, half of Cu1 has 4 O (1 at 1.78, 2 at 1.83 and 1 at 1.84 Å) and half has 4 O at 1.82 to 2.04 Å; half of Cu2 has 5 O (2 at 1.92, 2 at 1.93 and 1 at 2.49 Å) and half has 5 O (4 at 1.94 and 1 at 2.31 Å).", "r²SCAN had relaxed the crystal to 13.43 Å³ per atom.", "Band gap (r²SCAN0): 2.19 eV, from the top of the valence bands in the minority spin to the bottom of the conduction bands in the other. The least direct gap within one spin is 2.30 eV. That is in the zone of the magnetic cell, which is twice as large as the crystal's primitive cell and folds its bands. On this structure r²SCAN has no gap."]}, "run_times": {"this_calculation": ["r²SCAN single point, 11 runs (15 atoms): from 11 s (60 k-points, spin-polarised) to 45 s (112 k-points, spin-polarised, light settings) on 4 vCPUs, summing to 4.6 min.", "r²SCAN single point, 17 runs (spin-polarised): from 9 s (15 atoms, 196 k-points, light settings) to 83 s (30 atoms, 243 k-points) on 16 vCPUs, summing to 9.5 min.", "r²SCAN relaxation, 3 runs (spin-polarised): from 14 s (15 atoms, 196 k-points, 5 steps) to 85 s (30 atoms, 242 k-points, 4 steps) on 16 vCPUs (AMD EPYC), summing to 2.0 min.", "r²SCAN single point, 5 runs (30 atoms, spin-polarised): from 2.4 min (60 k-points, light settings) to 7.8 min (243 k-points) on 16 vCPUs, summing to 19 min.", "r²SCAN+U single point, 13 runs: from 9 s (15 atoms, 112 k-points, light settings) to 52 s (30 atoms, 16 k-points, spin-polarised, light settings) on 4 vCPUs (AMD EPYC), summing to 5.3 min.", "r²SCAN+U single point, 23 runs (spin-polarised): from 12 s (30 atoms, 60 k-points, light settings) to 1.9 min (30 atoms, 98 k-points, light settings) on 16 vCPUs, summing to 14 min.", "r²SCAN+U search for the lowest filling of the orbitals, 2 runs (spin-polarised, light settings): 37 s (30 atoms, 9 k-points) and 2.5 min (15 atoms, 20 k-points) on 4 vCPUs (AMD EPYC).", "r²SCAN0 single point, 3 runs (30 atoms, spin-polarised): from 80 s (30 k-points) to 4.4 min (48 k-points) on 32 vCPUs, summing to 8.1 min.", "PBEsol+U single point, 6 runs (spin-polarised): from 9 s to 27 s (both of those: 30 atoms, 9 k-points) on 4 vCPUs (AMD EPYC), summing to 2.0 min.", "PBEsol+U search for the lowest filling of the orbitals, 3 runs (30 atoms, 9 k-points, spin-polarised, light settings): 26 s to 6.8 min each on 4 vCPUs (AMD EPYC), summing to 8.1 min.", "r²SCAN0 single point, 4 runs (30 atoms, 30 k-points, spin-polarised): 9.2 to 40 min each on 32 vCPUs, summing to 85 min.", "r²SCAN0 single point, 2 runs (15 atoms, 60 k-points, spin-polarised): 13 min each on 16 vCPUs.", "r²SCAN0 relaxation, 2 runs (30 atoms, 30 k-points, spin-polarised, 9 steps): 8.4 to 16 min each on 32 vCPUs (Intel Xeon).", "r²SCAN0 relaxation (15 atoms, 60 k-points, spin-polarised, 7 steps): 32 min on 16 vCPUs (Intel Xeon).", "PBEsol+U single point (30 atoms, 9 k-points, spin-polarised): 21 s on 4 vCPUs (AMD EPYC).", "PBEsol+U single point (30 atoms, 9 k-points, spin-polarised): 53 s on 16 vCPUs (AMD EPYC).", "r²SCAN single point with band energies (30 atoms, 243 k-points, bands at 164 k-points, spin-polarised): 2.2 min on 16 vCPUs (Intel Xeon).", "r²SCAN0 single point with band energies (30 atoms, 48 k-points, bands at 3 k-points, spin-polarised): 6.3 min on 32 vCPUs (Intel Xeon).", "Together these used 96 vCPU-hours."]}}